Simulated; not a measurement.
{"material": "amorphous Be₂Y₂O₅ on monolayer MoS₂", "family": "amorphous insulators on monolayer channels", "design": {"channel": "MoS2", "host": "Be", "guest": "Y", "share": 0.5, "nitrogen": 0}, "what": "one periodic stack of amorphous Be₂Y₂O₅ and monolayer MoS₂, with two interfaces", "formula": "Be28Mo12Y28H8O74S24", "method": "A stack is periodic, with one perfect trigonal prismatic sheet of 12 formula units between the two faces of a film of the insulator. The film was melted and quenched alone by the learned potential PET-MAD, with every mass set to 25 u, and four hydrogens on each face, which extra anions balance (two H₂O in an oxide). Restraints kept it within 21 Å, the anions apart, and each hydrogen on an anion near its face. That potential, with D3's dispersion, laid the sheet on the film and set the stack's height. Then r²SCAN+rVV10 relaxed its atoms for up to about eight steps at Γ, and r²SCAN at one other k-point lined up the sheet and the film's middle by the potentials at their atoms. The insulator's edges are medians over 6 cells of the glass alone, which PET-MAD quenched and r²SCAN relaxed. They are from PBE0 with 1/ε∞ of exact exchange, in one snapshot of PET-MAD's zero-point and 300 K vibrations. The sheet is cut from the 2H crystal, as r²SCAN+rVV10 relaxes that. Its edges are the free sheet's in HSE06, each moved as spin–orbit coupling moves r²SCAN's. The code is our DFT code, but for the crystal, the spin–orbit shifts and the glass's ε∞, which are VASP's.", "check_against_measurements": {"summary": "This method failed its check, against 20 barriers for holes by photoemission on MoS₂ and WS₂ of one or more layers. A change of insulator was 1.31 eV off (root mean square), where 0.5 was allowed and predicting no change gives 1.28. The values were 1.0 eV off, and the worst, one each of TiO₂ and ZnO, 2.5 eV. Three changes of channel on silica were 0.95 eV off, against 0.57. Six conduction edges by internal photoemission were from 0.4 eV too low to 1.4 eV too high. These figures are from before hydrogen was tethered to the anions in the melt. The channel's gap, which the barrier for electrons subtracts, is unchecked, as are the density, the permittivity and the bonds.", "properties": {}}, "caveats": ["The barriers rest on the dipoles of the film's faces, which the potential and the assumed amount of hydrogen set, and the standard errors leave that out. The potential feels no long-range field, and nothing keeps a film unpolarised. So a stack's barriers are for the film's middle, between faces whose own can differ by 2 eV. An insulator that is grown on a sheet may meet it quite differently, and its screening of the sheet's gap isn't included.", "A stack has a gap if r²SCAN gives it over 0.3 eV at its one k-point. The others are averaged in, and the mean is unsound if they are the majority.", "By our own rule, a cell is partly crystallised if its cations' strongest Bragg peak is over half a perfect crystal's. Glassy ones have 0.15 to 0.4 of it, and some lie between.", "The hybrid's gaps of these glasses can miss those of real films by about 2 eV either way. Silica's is 9.9 eV against a measured 8.9 (Afanas'ev and Stesmans, 2000).", "The quick quench leaves defects in some films, such as molecules of water, or silicon with under four anions."], "this_stack": {"electron_barrier_ev": 3.478, "hole_barrier_ev": 1.011, "r2scan_gap_at_one_k_point_ev": 1.541}, "mean_of_all_stacks": {"electron_barrier_ev": 3.747, "hole_barrier_ev": 0.743, "percent_with_a_gap": 100.0}, "partly_crystallised": false, "strongest_bragg_peak_of_the_cations": 0.17, "closest_pair_across_without_hydrogen": {"atoms": "S–O", "angstrom": 3.12}, "hydrogens_on_no_anion": 0, "oxygens_with_two_or_more_hydrogens": 0, "quench_ps": 14.4, "structure_from_learned_potential": {"lattice_angstrom": [[11.0, 0.0, 0.0], [-5.5, 9.526, 0.0], [0.0, 0.0, 24.462]], "sites_fractional": [["Mo", 0.1693, 0.6796, 0.0631], ["S", 0.8361, 0.3458, 0.9985], ["S", 0.8373, 0.3509, 0.1245], ["Mo", 0.3355, 0.012, 0.0632], ["S", 0.0034, 0.6802, 0.9986], ["S", 0.0008, 0.6792, 0.1256], ["Mo", 0.1699, 0.1786, 0.0637], ["S", 0.8352, 0.8452, 0.9991], ["S", 0.8353, 0.8451, 0.1266], ["Mo", 0.3367, 0.5117, 0.0632], ["S", 0.0025, 0.1768, 0.0005], ["S", 0.001, 0.1785, 0.1263], ["Mo", 0.5018, 0.8451, 0.0628], ["S", 0.1716, 0.5143, 0.0001], ["S", 0.1696, 0.5115, 0.1262], ["Mo", 0.5019, 0.3455, 0.0629], ["S", 0.1696, 0.013, 0.9998], ["S", 0.1685, 0.0109, 0.1268], ["Mo", 0.6689, 0.6786, 0.0627], ["S", 0.3349, 0.3449, 0.9997], ["S", 0.3363, 0.3458, 0.127], ["Mo", 0.8342, 0.0104, 0.063], ["S", 0.5021, 0.6786, 0.9995], ["S", 0.503, 0.6794, 0.1265], ["Mo", 0.6687, 0.1791, 0.0625], ["S", 0.3359, 0.8461, 0.9994], ["S", 0.3357, 0.8457, 0.1267], ["Mo", 0.8352, 0.514, 0.0614], ["S", 0.5014, 0.1786, 0.9993], ["S", 0.5025, 0.1792, 0.1265], ["Mo", 0.0019, 0.8458, 0.0626], ["S", 0.6673, 0.512, 0.9986], ["S", 0.6699, 0.5126, 0.1258], ["Mo", 0.0032, 0.346, 0.0625], ["S", 0.6684, 0.0117, 0.999], ["S", 0.668, 0.0118, 0.1262], ["O", 0.0038, 0.557, 0.7666], ["Be", 0.95, 0.2369, 0.8534], ["Y", 0.1151, 0.1454, 0.8059], ["O", 0.3367, 0.2717, 0.3957], ["Be", 0.2649, 0.6855, 0.2737], ["O", 0.3657, 0.749, 0.5814], ["Y", 0.3246, 0.8625, 0.6586], ["Y", 0.7817, 0.5906, 0.3214], ["O", 0.0705, 0.9656, 0.4565], ["O", 0.7586, 0.4238, 0.6937], ["O", 0.6529, 0.1093, 0.4781], ["O", 0.5116, 0.6675, 0.4317], ["O", 0.6362, 0.3163, 0.5783], ["O", 0.0316, 0.2514, 0.2646], ["Be", 0.0943, 0.417, 0.4725], ["Be", 0.5217, 0.6229, 0.2944], ["Be", 0.0174, 0.5702, 0.3517], ["O", 0.4181, 0.5443, 0.7483], ["Y", 0.6144, 0.5149, 0.6964], ["O", 0.0012, 0.7672, 0.7112], ["O", 0.6018, 0.5524, 0.2619], ["Y", 0.1206, 0.9889, 0.5508], ["O", 0.2149, 0.6104, 0.676], ["Y", 0.3495, 0.5564, 0.6184], ["O", 0.9861, 0.7492, 0.2668], ["Be", 0.3867, 0.3085, 0.5906], ["Be", 0.0992, 0.9532, 0.7016], ["O", 0.2654, 0.0145, 0.3617], ["O", 0.9858, 0.6694, 0.3871], ["O", 0.2853, 0.8398, 0.2792], ["Be", 0.8823, 0.1366, 0.2419], ["O", 0.0192, 0.953, 0.6402], ["Y", 0.1784, 0.8605, 0.426], ["O", 0.9799, 0.6947, 0.4973], ["Y", 0.5782, 0.8957, 0.4457], ["O", 0.1722, 0.3041, 0.6244], ["Y", 0.1569, 0.6801, 0.5409], ["O", 0.2277, 0.4158, 0.444], ["Y", 0.4892, 0.1337, 0.5295], ["Y", 0.8058, 0.9589, 0.3369], ["Be", 0.9617, 0.5838, 0.4483], ["O", 0.4194, 0.3559, 0.6515], ["O", 0.5031, 0.3642, 0.7669], ["O", 0.6446, 0.9192, 0.833], ["O", 0.1121, 0.7785, 0.6127], ["Be", 0.1154, 0.2008, 0.2962], ["Y", 0.9832, 0.153, 0.6741], ["Y", 0.8418, 0.7891, 0.469], ["Be", 0.5121, 0.8874, 0.5748], ["O", 0.8065, 0.9541, 0.4358], ["Be", 0.8924, 0.8256, 0.7501], ["O", 0.5561, 0.2161, 0.3655], ["O", 0.8119, 0.4494, 0.4545], ["O", 0.5169, 0.0173, 0.6041], ["O", 0.6674, 0.7297, 0.3343], ["O", 0.9337, 0.7598, 0.8046], ["O", 0.6706, 0.5728, 0.497], ["Y", 0.7523, 0.2502, 0.4091], ["Y", 0.5602, 0.763, 0.7667], ["O", 0.2542, 0.0686, 0.824], ["O", 0.2733, 0.2464, 0.2978], ["O", 0.7793, 0.1751, 0.8471], ["O", 0.0916, 0.1734, 0.5248], ["O", 0.6379, 0.1431, 0.7204], ["O", 0.0562, 0.0952, 0.3466], ["O", 0.8775, 0.8979, 0.5435], ["O", 0.9995, 0.9897, 0.7409], ["O", 0.7336, 0.7447, 0.7335], ["O", 0.4233, 0.5189, 0.3436], ["Y", 0.4458, 0.9962, 0.3344], ["Be", 0.1793, 0.3156, 0.5574], ["O", 0.3589, 0.4108, 0.5524], ["Y", 0.826, 0.3207, 0.7672], ["O", 0.6527, 0.5346, 0.3953], ["Be", 0.1365, 0.7614, 0.2534], ["O", 0.1522, 0.5737, 0.3268], ["Y", 0.8451, 0.0861, 0.5181], ["Y", 0.9866, 0.5625, 0.6719], ["Be", 0.9853, 0.7918, 0.6413], ["O", 0.6585, 0.0277, 0.3646], ["Be", 0.4708, 0.2529, 0.4037], ["O", 0.2546, 0.5829, 0.8339], ["Be", 0.6186, 0.0517, 0.8386], ["O", 0.0752, 0.3554, 0.8926], ["O", 0.2776, 0.9132, 0.5086], ["O", 0.1391, 0.6327, 0.228], ["O", 0.189, 0.2682, 0.7239], ["Be", 0.9935, 0.6897, 0.7675], ["Y", 0.4398, 0.4519, 0.4712], ["Y", 0.1787, 0.4706, 0.7493], ["O", 0.7514, 0.0075, 0.6701], ["Y", 0.4322, 0.1377, 0.7619], ["Y", 0.9963, 0.4266, 0.2565], ["Be", 0.2174, 0.4375, 0.8593], ["Y", 0.2939, 0.6029, 0.3942], ["Y", 0.7889, 0.5257, 0.555], ["O", 0.2614, 0.998, 0.7026], ["Y", 0.7512, 0.8283, 0.6205], ["O", 0.5005, 0.0724, 0.8283], ["Be", 0.4029, 0.417, 0.784], ["O", 0.888, 0.2194, 0.5887], ["O", 0.5603, 0.6468, 0.6382], ["Be", 0.6784, 0.4655, 0.4494], ["Y", 0.0983, 0.1762, 0.4334], ["Be", 0.5727, 0.62, 0.3808], ["O", 0.1292, 0.433, 0.5408], ["O", 0.4201, 0.6844, 0.2692], ["O", 0.3285, 0.161, 0.5683], ["O", 0.8155, 0.9858, 0.2536], ["O", 0.8049, 0.223, 0.2316], ["O", 0.2869, 0.369, 0.829], ["O", 0.8788, 0.4516, 0.3249], ["O", 0.3741, 0.8358, 0.402], ["Y", 0.7227, 0.2353, 0.6382], ["Be", 0.6261, 0.0023, 0.7014], ["Be", 0.9909, 0.3731, 0.5741], ["Be", 0.2263, 0.1234, 0.3439], ["O", 0.947, 0.3342, 0.6925], ["O", 0.6319, 0.8922, 0.5423], ["O", 0.8317, 0.6692, 0.6248], ["Be", 0.2692, 0.2967, 0.6706], ["O", 0.1072, 0.5703, 0.4529], ["O", 0.9548, 0.2677, 0.451], ["Be", 0.356, 0.3585, 0.341], ["O", 0.0067, 0.2946, 0.7939], ["O", 0.532, 0.3079, 0.462], ["O", 0.9413, 0.082, 0.8617], ["O", 0.4888, 0.8658, 0.7129], ["O", 0.956, 0.4881, 0.5861], ["Be", 0.7909, 0.0311, 0.8498], ["H", 0.7221, 0.1841, 0.2096], ["H", 0.4669, 0.7462, 0.2388], ["H", 0.5564, 0.4875, 0.2324], ["H", 0.9633, 0.804, 0.2424], ["H", 0.2004, 0.6233, 0.8471], ["H", 0.0744, 0.3161, 0.9278], ["H", 0.9046, 0.7472, 0.8418], ["H", 0.3074, 0.0509, 0.8512]]}, "structure_after_r2scan": {"lattice_angstrom": [[11.0, 0.0, 0.0], [-5.5, 9.526, 0.0], [0.0, 0.0, 24.462]], "sites_fractional": [["Mo", 0.2485, 0.7278, 0.0524], ["S", 0.914, 0.3948, 0.9898], ["S", 0.9168, 0.3967, 0.1163], ["Mo", 0.4152, 0.0606, 0.0526], ["S", 0.0821, 0.728, 0.9883], ["S", 0.0828, 0.73, 0.1161], ["Mo", 0.2489, 0.2278, 0.0529], ["S", 0.9147, 0.8945, 0.9882], ["S", 0.9154, 0.8945, 0.1165], ["Mo", 0.4156, 0.5606, 0.0525], ["S", 0.0827, 0.2267, 0.9891], ["S", 0.0815, 0.2274, 0.1166], ["Mo", 0.5812, 0.8937, 0.0522], ["S", 0.2495, 0.5612, 0.9886], ["S", 0.2495, 0.5614, 0.1163], ["Mo", 0.5822, 0.3942, 0.0529], ["S", 0.2494, 0.0619, 0.9886], ["S", 0.2481, 0.0605, 0.1165], ["Mo", 0.7487, 0.7281, 0.0526], ["S", 0.4157, 0.3937, 0.9889], ["S", 0.4155, 0.3946, 0.1168], ["Mo", 0.915, 0.0606, 0.0524], ["S", 0.582, 0.7275, 0.9885], ["S", 0.5816, 0.7275, 0.1164], ["Mo", 0.7483, 0.2271, 0.0529], ["S", 0.4149, 0.8944, 0.9884], ["S", 0.4147, 0.8934, 0.1165], ["Mo", 0.9159, 0.563, 0.0527], ["S", 0.582, 0.2274, 0.989], ["S", 0.5818, 0.2269, 0.1168], ["Mo", 0.0818, 0.8949, 0.052], ["S", 0.7483, 0.5612, 0.9889], ["S", 0.749, 0.5619, 0.1168], ["Mo", 0.0827, 0.3944, 0.0525], ["S", 0.7484, 0.061, 0.9885], ["S", 0.7477, 0.059, 0.116], ["O", 0.9766, 0.5382, 0.7707], ["Be", 0.9244, 0.2255, 0.8509], ["Y", 0.0923, 0.1311, 0.8127], ["O", 0.3133, 0.2521, 0.3971], ["Be", 0.2552, 0.6741, 0.2736], ["O", 0.3455, 0.7307, 0.5878], ["Y", 0.2984, 0.8467, 0.6634], ["Y", 0.7637, 0.5769, 0.3248], ["O", 0.0536, 0.9523, 0.4604], ["O", 0.7296, 0.4033, 0.6981], ["O", 0.6332, 0.0947, 0.4809], ["O", 0.4904, 0.6517, 0.4345], ["O", 0.6191, 0.3012, 0.5802], ["O", 0.0139, 0.2381, 0.2676], ["Be", 0.0743, 0.4025, 0.4758], ["Be", 0.5057, 0.608, 0.2975], ["Be", 0.9992, 0.5604, 0.3537], ["O", 0.3719, 0.5228, 0.7338], ["Y", 0.5936, 0.503, 0.6992], ["O", 0.9944, 0.7536, 0.7137], ["O", 0.5835, 0.5351, 0.2651], ["Y", 0.1007, 0.9725, 0.5547], ["O", 0.1831, 0.6012, 0.6796], ["Y", 0.3348, 0.5438, 0.631], ["O", 0.9735, 0.727, 0.2658], ["Be", 0.3662, 0.2943, 0.5934], ["Be", 0.0728, 0.9331, 0.709], ["O", 0.2427, 0.9957, 0.3638], ["O", 0.9644, 0.6561, 0.3899], ["O", 0.2734, 0.8274, 0.2772], ["Be", 0.8649, 0.1278, 0.2443], ["O", 0.9933, 0.9397, 0.6466], ["Y", 0.1597, 0.8443, 0.4299], ["O", 0.9623, 0.6811, 0.5], ["Y", 0.5587, 0.8807, 0.449], ["O", 0.1482, 0.2897, 0.6319], ["Y", 0.139, 0.6643, 0.5451], ["O", 0.2086, 0.401, 0.4471], ["Y", 0.4686, 0.1172, 0.5324], ["Y", 0.7854, 0.9466, 0.3404], ["Be", 0.9422, 0.5691, 0.4516], ["O", 0.3998, 0.337, 0.654], ["O", 0.4706, 0.3554, 0.7668], ["O", 0.6195, 0.91, 0.8362], ["O", 0.0951, 0.7758, 0.6127], ["Be", 0.0962, 0.1843, 0.2991], ["Y", 0.9617, 0.1386, 0.6847], ["Y", 0.8256, 0.7754, 0.4709], ["Be", 0.489, 0.8703, 0.5792], ["O", 0.7877, 0.9396, 0.4381], ["Be", 0.8508, 0.8132, 0.7634], ["O", 0.5345, 0.2001, 0.3693], ["O", 0.7912, 0.4351, 0.4574], ["O", 0.4926, 0.0009, 0.6079], ["O", 0.6501, 0.7163, 0.3378], ["O", 0.9065, 0.74, 0.8088], ["O", 0.6521, 0.5604, 0.4992], ["Y", 0.7323, 0.2352, 0.4129], ["Y", 0.5102, 0.7308, 0.7763], ["O", 0.2378, 0.064, 0.8303], ["O", 0.254, 0.2308, 0.2998], ["O", 0.7545, 0.1682, 0.8491], ["O", 0.071, 0.1597, 0.5293], ["O", 0.6103, 0.1222, 0.7241], ["O", 0.0362, 0.0814, 0.3499], ["O", 0.8579, 0.8817, 0.5459], ["O", 0.9703, 0.9685, 0.7492], ["O", 0.6951, 0.7237, 0.7465], ["O", 0.4039, 0.5039, 0.3459], ["Y", 0.4238, 0.9806, 0.3372], ["Be", 0.1561, 0.3029, 0.5631], ["O", 0.3353, 0.399, 0.5586], ["Y", 0.795, 0.303, 0.7682], ["O", 0.6316, 0.5174, 0.3973], ["Be", 0.1237, 0.7434, 0.2519], ["O", 0.1352, 0.5659, 0.3286], ["Y", 0.8253, 0.0731, 0.5213], ["Y", 0.9554, 0.5477, 0.6737], ["Be", 0.9692, 0.782, 0.6452], ["O", 0.6385, 0.0137, 0.3676], ["Be", 0.4509, 0.2399, 0.4071], ["O", 0.2704, 0.6038, 0.8304], ["Be", 0.5938, 0.0427, 0.8398], ["O", 0.0533, 0.3707, 0.8822], ["O", 0.2625, 0.8977, 0.5113], ["O", 0.1301, 0.6148, 0.2267], ["O", 0.1854, 0.2483, 0.731], ["Be", 0.972, 0.6758, 0.7697], ["Y", 0.4196, 0.4407, 0.4779], ["Y", 0.1401, 0.4562, 0.7496], ["O", 0.7322, 0.9957, 0.6739], ["Y", 0.4081, 0.1319, 0.7635], ["Y", 0.9834, 0.4165, 0.26], ["Be", 0.2066, 0.4506, 0.8568], ["Y", 0.274, 0.5873, 0.3967], ["Y", 0.7685, 0.5126, 0.5579], ["O", 0.2383, 0.9865, 0.7076], ["Y", 0.7357, 0.8197, 0.6225], ["O", 0.4751, 0.0639, 0.8309], ["Be", 0.3455, 0.3845, 0.7701], ["O", 0.8626, 0.2059, 0.5908], ["O", 0.5511, 0.6322, 0.6376], ["Be", 0.6569, 0.451, 0.4523], ["Y", 0.0784, 0.1608, 0.4376], ["Be", 0.5523, 0.6039, 0.3839], ["O", 0.1046, 0.4161, 0.5436], ["O", 0.4088, 0.6735, 0.272], ["O", 0.3085, 0.1477, 0.57], ["O", 0.7932, 0.9769, 0.2563], ["O", 0.7989, 0.2215, 0.2262], ["O", 0.2553, 0.3686, 0.8244], ["O", 0.8615, 0.4406, 0.3262], ["O", 0.3552, 0.8198, 0.404], ["Y", 0.6965, 0.213, 0.6409], ["Be", 0.604, 0.9817, 0.7066], ["Be", 0.9679, 0.3595, 0.5772], ["Be", 0.2107, 0.112, 0.3487], ["O", 0.9243, 0.324, 0.6938], ["O", 0.6109, 0.8794, 0.5457], ["O", 0.8166, 0.6543, 0.6305], ["Be", 0.25, 0.2761, 0.674], ["O", 0.0882, 0.5565, 0.4552], ["O", 0.9349, 0.2533, 0.4534], ["Be", 0.3371, 0.3433, 0.3431], ["O", 0.97, 0.256, 0.7879], ["O", 0.5099, 0.2953, 0.4655], ["O", 0.917, 0.0774, 0.8679], ["O", 0.4664, 0.8432, 0.7167], ["O", 0.9369, 0.4781, 0.5884], ["Be", 0.7645, 0.0218, 0.8555], ["H", 0.7085, 0.1774, 0.2092], ["H", 0.4648, 0.7468, 0.246], ["H", 0.5286, 0.4606, 0.2397], ["H", 0.9652, 0.8063, 0.254], ["H", 0.2395, 0.666, 0.8441], ["H", 0.031, 0.3997, 0.9167], ["H", 0.8506, 0.6897, 0.8398], ["H", 0.2994, 0.0455, 0.8529]]}, "definitions": "The barrier for holes is the channel's valence edge less the insulator's, and that for electrons is the insulator's conduction edge less the channel's. By our own rule, the glass's valence edge passes over one filled level for every 20 anions, which in oxides usually puts it 0.2 to 0.7 eV under the highest, and with nitrogen can put it further. Its conduction edge passes over up to as many empty levels that are spread over fewer than ten atoms.", "run_times": ["r²SCAN and HSE06 on the channel in our DFT code, 2 runs (3 to 12 atoms): 8 to 30 s each on 16 vCPUs (AMD EPYC, Intel Xeon).", "melt, quench and vibrations of the glass with PET-MAD, 6 runs (117 atoms): 1,626 to 2,444 s each on 4 vCPUs (AMD EPYC).", "r²SCAN relaxation of the glass in our DFT code, 6 runs (117 atoms): 111 to 686 s each on 16 vCPUs (AMD EPYC, Intel Xeon).", "levels of the glass in our DFT code, once with HSE06 and twice with dielectric-dependent PBE0, 6 runs (117 atoms): 167 to 436 s each on 16 vCPUs (AMD EPYC, Intel Xeon).", "melt and quench of the film with PET-MAD, 16 runs (138 atoms): 2,258 to 4,412 s each on 4 vCPUs (AMD EPYC).", "relaxation of the sheet on the film with PET-MAD and D3, 16 runs (174 atoms): 532 to 714 s each on 4 vCPUs (AMD EPYC).", "r²SCAN+rVV10 relaxation of the stack in our DFT code, 16 runs (174 atoms): 68 to 179 s each on 16 vCPUs (AMD EPYC, Intel Xeon)."]}